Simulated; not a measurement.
{"formula": "Ba4InNb3O12", "space_group": "Im-3m", "property": "lattice thermal conductivity", "of": {"temperature_K": 300}, "method": {"name": "harmonic phonons by finite displacements in r²SCAN", "program": "Our DFT code for the forces and phonopy 4.13 for the interpolation, with our own scripts for the force constants and sums", "known_error": "In our tests of r²SCAN, 11 of 136 crystals with a measured structure had an imaginary mode, and in 7 crystals whose lowest mode was at 20i to 73i cm⁻¹, VASP's lay within 9 cm⁻¹ of it."}, "notes": ["The electrons are smeared by 0.15 eV, which weakens any anomaly that comes from the Fermi surface.", "The k-points can move a metal's low modes far: in our tests a denser mesh raised one by half in one metal, and made a large imaginary one real in another.", "The spectrum is that of this magnetic state, and weak moments that the real metal lacks could hide an instability.", "The remaining notes are on the crystal's structure and ground state.", "Without a U, r²SCAN can turn an insulating oxide or halide with moments into a metal.", "r²SCAN can give a metal moments that are too large, or that the real one lacks, and can choose the wrong order."], "caution": "Some of these results are doubtful; see the notes after them.", "structure": {"cell": {"a": 8.266}, "sites": [["Ba", "8c", 0.25, 0.25, 0.25], ["In", "2a", 0, 0, 0], ["Nb", "6b", 0, 0.5, 0.5], ["O", "12d", 0.25, 0, 0.5], ["O", "12e", 0.2597, 0, 0]], "relaxed_in": "r²SCAN", "starting_structure": "a calculated one from the Alexandria database"}, "values": {"conductivity_W_per_m_K": null}, "ground_state": {"method": "r²SCAN", "program": "our DFT code", "energy_above_hull_meV_per_atom": 67, "magnetic_order": "ferromagnetic"}, "notes_on_the_results": {"notes": ["No conductivity was calculated, since the Boltzmann equation needs every phonon to be real.", "The imaginary modes weren't calculated again with more k-points, although too few can make one where the bands are steep.", "There are imaginary modes at 2 of the 3 wavevectors that were calculated. The lowest calculated mode is 179i cm⁻¹ at N. It has 86% of its kinetic energy on O and 12% on Nb, and moves the atoms mostly across the wavevector. O moves furthest. So in r²SCAN the crystal would distort at 0 K, but that functional can invent such a mode in a magnetic metal. In our test it gave a stable ferromagnet (hcp Co) a mode of about 250i cm⁻¹ in two codes, where PBEsol has a real one at 266 cm⁻¹.", "The remaining notes are on the crystal's structure and ground state.", "The Nb ions lie on a symmetry axis and, by a rough count from the net moment, may have their d level partly filled, and no run started from a Jahn–Teller distortion that alternates from ion to ion. So r²SCAN could have missed a gap that needs such a distortion, or an order of the orbitals or charges.", "The ground state's Fermi level lies about 0.6 eV above a gap of about 2.9 eV, with 2 electrons between them for every 20 atoms."]}, "run_times": {"this_property": ["Our DFT code, r²SCAN single point (20 atoms, 6×6×6 k-mesh, spin-polarised): 25 s on 4 vCPUs (AMD EPYC).", "Our DFT code, r²SCAN single point, 19 runs (spin-polarised): from 51 s (20 atoms, 6×6×6 k-mesh) to 3.1 min (40 atoms, 108 k-points) on 16 vCPUs (AMD EPYC), summing to 38 min.", "phonopy, phonon spectrum and thermal properties from given force constants (20 atoms): 2 s on 4 vCPUs (AMD EPYC).", "phonopy, phonon density of states from given force constants (20 atoms): 2 s on 4 vCPUs (AMD EPYC).", "Together these used 10 vCPU-hours."]}}